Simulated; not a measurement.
{"formula": "Na2CePmS4", "space_group": "P2/m", "property": "effective masses", "method": {"name": "r²SCAN without spin–orbit coupling or phonons, as the bare bands' conductivity masses, averaged over each edge's carriers at 300 K", "program": "Our DFT code and BoltzTraP2 26.3.1", "known_error": "We have no test on magnets or on bands as narrow as its holes', whose masses depend strongly on the functional, and whose real carriers often hop as small polarons."}, "notes": ["A carrier's mass is the harmonic mean over directions.", "The distance to the next band is the least at one k-point, among the states within 0.1 eV of the edge.", "A density-of-states mass is that of one band with both spins which would hold as many carriers.", "Real 4f levels, which are left out, can lie within the gap, and then take the place of a band edge.", "The moments are held in their order, which a real crystal may have lost at 300 K. Another order, even of nearly the same energy, can halve or double a heavy mass.", "Values are capped at 50 mₑ. A heavier mass is only rough, and the interpolation's noise can make it far too light.", "Coordinates of k are in the reciprocal axes of the conventional cell.", "The remaining notes are on the crystal's structure and ground state.", "Pm is calculated as trivalent, with its 4f electrons held in the core, so their moment and levels are left out. Its PAW file is pslibrary's, regenerated with an added f projector that was set by agreement with VASP.", "r²SCAN leaves the 4f electron of trivalent Ce at the Fermi level, which can make an insulator a metal. A partly filled 4f shell has several states in r²SCAN, and a calculation can end in one that is up to 0.1 eV per atom above the lowest.", "Beside the open 4f shell of trivalent Ce, Eu or Yb, the gap in r²SCAN usually opens at the 4f levels, and was 4 to 8 times too narrow in our tests on five oxides.", "r²SCAN can choose the wrong magnetic order, or give one to a crystal that really has none."], "caution": "Some of these results are doubtful; see the notes after them.", "values": {"electron_mass_mₑ": 0.86, "electron_masses_by_direction_mₑ": {"along b": 0.85, "at 3° from the normal to the bc plane": 0.86, "at 3° from c": 0.88}, "electron_density_of_states_mass_mₑ": 0.74, "effective_density_of_conduction_states_at_300_K_per_cm3": 1.6e+19, "conduction_bottom_at": "zone-boundary point k = (0.5, 0.5, −0.5)", "distance_to_the_next_conduction_band_of_its_spin_eV": 0.0, "distance_to_the_conduction_bottom_of_the_other_spin_eV": 0.08, "hole_mass_mₑ": 48, "hole_masses_by_direction_mₑ": {"along b": 17, "at 4° from a": "over 50", "at 4° from the normal to the ab plane": "over 50"}, "hole_density_of_states_mass_mₑ": 14, "effective_density_of_valence_states_at_300_K_per_cm3": 1.4e+21, "valence_top_at": "zone-boundary point k = (0, 0.5, 0.5)", "distance_to_the_next_valence_band_of_its_spin_eV": 1.95, "distance_to_the_valence_top_of_the_other_spin_eV": 2.01}, "structure": {"cell": {"a": 7.044, "b": 4.129, "c": 7.154, "beta": 109.76}, "sites": [["Na", "1a", 0, 0, 0], ["Na", "1f", 0, 0.5, 0.5], ["Ce", "1e", 0.5, 0.5, 0], ["Pm", "1g", 0.5, 0, 0.5], ["S", "2m", 0.265, 0, 0.7522], ["S", "2n", 0.2659, 0.5, 0.2579]], "relaxed_in": "r²SCAN", "starting_structure": "a calculated one from the Alexandria database"}, "ground_state": {"method": "r²SCAN", "program": "our DFT code", "energy_above_hull_meV_per_atom": 0, "magnetic_order_without_the_4f_moments_of_Pm": "ferromagnetic", "kind_of_order_is_decided_in_this_method": false}, "notes_on_the_results": {"notes": ["The valence band comes within 0.02 eV of its top at the zone-boundary point k = (0.5, 0.5, −0.5) too.", "Holes, whose edge lies at the zone-boundary point k = (0, 0.5, 0.5): 17.0 mₑ along b, 290 at 4° from a and 1300 at 4° from the normal to the ab plane, with a harmonic mean of 47.6. Their band comes within 0.02 eV of that edge at the zone-boundary point k = (0.5, 0.5, −0.5), where the gap counts as direct. Their density-of-states mass, that of one band with both spins which would hold as many carriers as all their valleys do, is 14.5 mₑ. At the edge's own wavevector, the next band of its spin lies 2.34 eV lower. Among the states within 0.1 eV of the edge, that vertical distance falls to about 1.95 eV. The other spin's edge lies about 2.01 eV lower.", "The gap of these bands, 0.70 eV, is well under HSE06's, 2.79, so their edges may be other states than the real ones, or have other shapes.", "The conduction band may be cerium's 4f, which r²SCAN misplaces.", "The remaining notes are on the crystal's structure and ground state.", "The magnetic order is undecided, since the lowest states are too close to rank with confidence.", "The gap depends on the order: in r²SCAN and on the same k-points, another state, with opposed spins and no net moment, has a gap that is 0.08 eV wider."]}, "run_times": {"this_property": ["Our DFT code, r²SCAN single point with band energies, 5 runs (8 atoms, 240 k-points, spin-polarised): from 32 s (bands at 78 k-points) to 77 s (bands at 320 k-points) on 16 vCPUs (Intel Xeon), summing to 4.7 min.", "BoltzTraP2, band interpolation and Boltzmann transport (8 atoms, 8 bands, 587 irreducible k-points): 6 s on 4 vCPUs (AMD EPYC).", "Together these used 75 vCPU-minutes."]}}